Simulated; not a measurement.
{"formula": "GaN", "crystal": "GaN", "space_group": "P6_3mc", "property": "how much a point defect lowers the lattice thermal conductivity", "of": {"defect": "Ni between the atoms", "charge": 2, "unpaired_electrons": 2, "masses_amu": {"Ni": 58.7}, "1e20_per_cm3_as_percent_of_the_atoms": 0.11}, "series": ["Defects between the atoms in GaN, at a charge of +2, as scatterers of heat", "Ni between the atoms in GaN, at each charge, as a scatterer of heat", "Ni between the atoms in different crystals, at a charge of +2, as a scatterer of heat"], "method": {"programs": "VASP 6.6.1 for the forces, phono3py 4.13 for three-phonon scattering and the Boltzmann equation, FourPhonon 1.3 for four-phonon scattering, and our own scripts for the sum over the three lowest branches, isotope scattering (by Tamura's formula), relaxations, force constants and T-matrix", "steps": ["The defect's spin and starting structure were taken from a separate search of ours in VASP, among several structures. By that search's energies in r²SCAN, set against HSE06's band edges, this is its stable charge for Fermi levels from 0 to 1.27 eV above the valence-band top, in a gap of 3.21 eV.", "It was relaxed in r²SCAN in supercells of 72 and 192 sites, and from r²SCAN's structure in HSE06 and in PBEsol in 72, each at that method's own lattice constants, in a uniform background charge, with its spin held. Since one k-point can distort a defect in the small supercell, r²SCAN relaxed it there with 3 symmetric ones, and the force that one alone then leaves was taken out of the other two methods' relaxations. Its distances and stretching constants are given for the large supercell in r²SCAN, and for the small one in the other two. ", "In each of those, force constants were calculated for the guest and its first neighbours, and for any far-moved or spin-bearing atoms and their neighbours, by moves of ±0.02 Å, with symmetry used for equivalent atoms. HSE06 and PBEsol take the change from the small supercell to the large one from r²SCAN. Further out, to about 9 Å, the change in the force constants comes from the defect's strain and the pure crystal's third-order constants.", "Each phonon's rate of scattering is the T-matrix's, which holds to all orders for one defect in an endless crystal (after Mingo and others, 2010). It's averaged over the defect's orientations, multiplied by the concentration, and added to the phonon's other rates. A rate that is given for a frequency is a weighted mean over the phonons within about 12% of it, each scaled to it as the fourth power (or within about 20% and as the square, for the pure crystal's). So near a sharp resonance it can be far from the rate at that very frequency. Mass and bonds interfere, so their separate parts don't add up to the whole. A resonance here is a frequency at which one scattering channel's phase shift rises through an odd multiple of π/2, where that channel scatters as strongly as it can. It may be sharp or very broad, and is counted only if the shift goes on by at least 0.1π before it falls back. The shifts are found with the crystal's spectrum smoothed over about 0.2% of its highest frequency, so a resonance that needs a sharper feature of that spectrum, such as a flat band's edge, isn't counted. In 200 tests on coarser grids of frequencies and wavevectors, 96% gave the same result within 3%. In the others the lowest resonance moved by up to 60%, or was found on only one grid.", "The pure crystal was relaxed in each method, at 0 K and with no thermal expansion. HSE06's was relaxed in r²SCAN with the hybrid's change in the forces and stress added, as found in a supercell of 72 atoms.", "Its harmonic force constants come from moving each atom by ±0.02 Å, in r²SCAN in a supercell of 192 atoms. HSE06's and PBEsol's are those, plus the method's own difference from r²SCAN in 72 atoms. Each supercell has one k-point, away from Γ, and a cutoff of 420 eV. The dipoles' long-range part has VASP's Born charges in PBEsol, and the electronic permittivity in r²SCAN from our DFT code. It's multiplied by 1.05 in HSE06 and 0.91 in PBEsol, as fitted to their distant force constants.", "Its third- and fourth-order constants were fitted to the forces in small, randomly shaken supercells, in r²SCAN and in PBEsol. HSE06 has no fit of its own. It takes r²SCAN's, with the third order multiplied by 0.99, the ratio of the two methods' cubic forces in one shaken supercell.", "The conductivity is the lattice's alone, with three-phonon, four-phonon and natural isotope scattering, and is a mean over directions unless one is named. Relaxation times were summed over a mesh of 10,935 wavevectors, except in the three lowest branches, which our own script summed over 6,000 distinct ones that crowd towards Γ. There the three- and four-phonon rates are interpolated, with the three-phonon ones near Γ calculated on meshes two and four times as fine. For longer waves than were calculated, both are taken to fall as the square of the frequency. What the full solution of the Boltzmann equation adds to the relaxation times' result was taken from a mesh of 2,025 wavevectors, and the tunnelling between branches was added."], "known_error": "This method missed our pass mark against measurements at 300 K. For 11 impurities that give few free carriers, r²SCAN's added thermal resistivity is typically off by a factor of 1.6, either way, where the mark was 1.5. The worst three are off by 2.5 to 3, and the conductivity itself typically by 22%. Of 21 pairs of their samples that differ clearly, 15 are in the right order. A twelfth impurity gave no result. No interstitial is in that check. It's much worse for dopants that give free carriers. For five in Si, 3C-SiC and GaN, the measured added resistivity is typically four times r²SCAN's, and can be far more, probably because the carriers' own scattering is left out. So these values aren't those of a crystal with that many free carriers. The change in the force constants is cut off beyond the nearest atoms, in every method alike. Against r²SCAN's own forces for a frozen sound wave, on ten dopants, that put the bonds' part of the scattering off by about 10% in the middle of the acoustic band, and by a typical factor of 1.5 (2.7 at worst) at the lowest frequencies tested, either way. Against published calculations of 12 defects, r²SCAN's added resistivity is within 40% for nine. For three shallow dopants it's about two to four times smaller than theirs, which we haven't explained."}, "results": {"r²SCAN": {"mean_conductivity_at_300_K_without_free_carriers_W_per_m_K": {"pure": 236, "1e17 per cm³": 236, "1e18 per cm³": 232, "1e19 per cm³": 201, "1e20 per cm³": 115, "1e21 per cm³": 46.2}, "defects_per_cm3_that_lower_it_by": {"a tenth": 6e+18, "half": 9.3e+19}, "with_1e20_defects_per_cm3": {"fall_at_300_K_percent": 51, "added_thermal_resistivity_at_300_K_m_K_per_kW": 4.5, "conductivity_at_300_K_with_part_of_the_scattering_W_per_m_K": {"the change of the bonds alone, as if the guest had no mass": 123}, "other_conductivities_W_per_m_K": {"across c, at 300 K": {"pure": 234, "with_defects": 116}, "along c, at 300 K": {"pure": 241, "with_defects": 114}, "at 200 K": {"pure": 388, "with_defects": 171}, "at 400 K": {"pure": 169, "with_defects": 89.1}, "at 600 K": {"pure": 106, "with_defects": 63.4}, "with boundaries that limit free paths to 20 nm, at 300 K": {"pure": 21.3, "with_defects": 14.7}, "with boundaries that limit free paths to 100 nm, at 300 K": {"pure": 61.5, "with_defects": 30.6}, "with boundaries that limit free paths to 1000 nm, at 300 K": {"pure": 147, "with_defects": 61.2}}, "below_which_half_of_the_heat_is_carried_by_relaxation_times_at_300_K": {"frequency_THz": {"pure": 3.5}, "free_path_nm": {"pure": 350}}, "mean_scattering_rates_of_phonons_at_300_K_per_ns": {"1 THz": {"by_the_defects": 0.062, "by_their_bonds_alone": 0.027, "in_the_pure_crystal": 1.3}, "1.5 THz": {"by_the_defects": 0.37, "by_their_bonds_alone": 0.17, "in_the_pure_crystal": 2.2}, "2 THz": {"by_the_defects": 1.4, "by_their_bonds_alone": 0.71, "in_the_pure_crystal": 3.9}, "3 THz": {"by_the_defects": 19, "by_their_bonds_alone": 9.1, "in_the_pure_crystal": 12}, "4 THz": {"by_the_defects": 120, "by_their_bonds_alone": 110, "in_the_pure_crystal": 30}, "6 THz": {"by_the_defects": 89, "by_their_bonds_alone": 95, "in_the_pure_crystal": 27}}}, "lowest_resonance": {"frequency_THz": 3.4}, "the_guest's_neighbours": [{"to": "3 N", "distance_Å": 2.08, "stretching_constant_eV_per_Å2": 4.7}, {"to": "3 Ga", "distance_Å": 2.28, "stretching_constant_eV_per_Å2": 9.3}, {"to": "3 N", "distance_Å": 2.36, "stretching_constant_eV_per_Å2": -0.1}], "principal_stiffnesses_against_moving_that_atom_alone_eV_per_Å2": {"Ni": [9.7, 16.3, 16.3]}}, "HSE06": {"mean_conductivity_at_300_K_without_free_carriers_W_per_m_K": {"pure": 234, "1e17 per cm³": 234, "1e18 per cm³": 230, "1e19 per cm³": 202, "1e20 per cm³": 119, "1e21 per cm³": 49.0}, "defects_per_cm3_that_lower_it_by": {"a tenth": 6.6e+18, "half": 1.1e+20}, "with_1e20_defects_per_cm3": {"fall_at_300_K_percent": 49, "added_thermal_resistivity_at_300_K_m_K_per_kW": 4.1, "conductivity_at_300_K_with_part_of_the_scattering_W_per_m_K": {"the change of the bonds alone, as if the guest had no mass": 127}, "other_conductivities_W_per_m_K": {"across c, at 300 K": {"pure": 235, "with_defects": 121}, "along c, at 300 K": {"pure": 234, "with_defects": 116}, "at 200 K": {"pure": 390, "with_defects": 179}, "at 400 K": {"pure": 167, "with_defects": 91.5}, "at 600 K": {"pure": 104, "with_defects": 64.3}, "with boundaries that limit free paths to 20 nm, at 300 K": {"pure": 21.5, "with_defects": 14.8}, "with boundaries that limit free paths to 100 nm, at 300 K": {"pure": 60.9, "with_defects": 30.6}, "with boundaries that limit free paths to 1000 nm, at 300 K": {"pure": 144, "with_defects": 61.8}}, "below_which_half_of_the_heat_is_carried_by_relaxation_times_at_300_K": {"frequency_THz": {"pure": 3.4}, "free_path_nm": {"pure": 370}}, "mean_scattering_rates_of_phonons_at_300_K_per_ns": {"1 THz": {"by_the_defects": 0.059, "by_their_bonds_alone": 0.026, "in_the_pure_crystal": 1.2}, "1.5 THz": {"by_the_defects": 0.35, "by_their_bonds_alone": 0.16, "in_the_pure_crystal": 2.1}, "2 THz": {"by_the_defects": 1.3, "by_their_bonds_alone": 0.67, "in_the_pure_crystal": 3.9}, "3 THz": {"by_the_defects": 14, "by_their_bonds_alone": 8.3, "in_the_pure_crystal": 12}, "4 THz": {"by_the_defects": 130, "by_their_bonds_alone": 110, "in_the_pure_crystal": 30}, "6 THz": {"by_the_defects": 94, "by_their_bonds_alone": 100, "in_the_pure_crystal": 29}}}, "lowest_resonance": {"frequency_THz": 3.7}, "the_guest's_neighbours": [{"to": "3 N", "distance_Å": 2.06, "stretching_constant_eV_per_Å2": 5.1}, {"to": "3 Ga", "distance_Å": 2.28, "stretching_constant_eV_per_Å2": 9.8}, {"to": "3 N", "distance_Å": 2.36, "stretching_constant_eV_per_Å2": -0.3}], "principal_stiffnesses_against_moving_that_atom_alone_eV_per_Å2": {"Ni": [10.7, 17.4, 17.4]}}, "PBEsol": {"mean_conductivity_at_300_K_without_free_carriers_W_per_m_K": {"pure": 221, "1e17 per cm³": 220, "1e18 per cm³": 216, "1e19 per cm³": 185, "1e20 per cm³": 102, "1e21 per cm³": 40.6}, "defects_per_cm3_that_lower_it_by": {"a tenth": 5.4e+18, "half": 8e+19}, "with_1e20_defects_per_cm3": {"fall_at_300_K_percent": 54, "added_thermal_resistivity_at_300_K_m_K_per_kW": 5.3, "conductivity_at_300_K_with_part_of_the_scattering_W_per_m_K": {"the change of the bonds alone, as if the guest had no mass": 110}, "other_conductivities_W_per_m_K": {"across c, at 300 K": {"pure": 220, "with_defects": 103}, "along c, at 300 K": {"pure": 223, "with_defects": 99.6}, "at 200 K": {"pure": 367, "with_defects": 150}, "at 400 K": {"pure": 157, "with_defects": 79.8}, "at 600 K": {"pure": 97.0, "with_defects": 57.0}, "with boundaries that limit free paths to 20 nm, at 300 K": {"pure": 20.6, "with_defects": 14.2}, "with boundaries that limit free paths to 100 nm, at 300 K": {"pure": 58.6, "with_defects": 28.6}, "with boundaries that limit free paths to 1000 nm, at 300 K": {"pure": 138, "with_defects": 54.5}}, "below_which_half_of_the_heat_is_carried_by_relaxation_times_at_300_K": {"frequency_THz": {"pure": 3.4}, "free_path_nm": {"pure": 350}}, "mean_scattering_rates_of_phonons_at_300_K_per_ns": {"1 THz": {"by_the_defects": 0.083, "by_their_bonds_alone": 0.043, "in_the_pure_crystal": 1.3}, "1.5 THz": {"by_the_defects": 0.52, "by_their_bonds_alone": 0.28, "in_the_pure_crystal": 2.4}, "2 THz": {"by_the_defects": 2.3, "by_their_bonds_alone": 1.2, "in_the_pure_crystal": 4.1}, "3 THz": {"by_the_defects": 59, "by_their_bonds_alone": 20, "in_the_pure_crystal": 13}, "4 THz": {"by_the_defects": 110, "by_their_bonds_alone": 120, "in_the_pure_crystal": 33}, "6 THz": {"by_the_defects": 90, "by_their_bonds_alone": 93, "in_the_pure_crystal": 29}}}, "lowest_resonance": {"frequency_THz": 2.8}, "the_guest's_neighbours": [{"to": "3 N", "distance_Å": 2.04, "stretching_constant_eV_per_Å2": 5.2}, {"to": "3 Ga", "distance_Å": 2.28, "stretching_constant_eV_per_Å2": 9.0}, {"to": "3 N", "distance_Å": 2.42, "stretching_constant_eV_per_Å2": -0.4}, {"to": "3 Ga", "distance_Å": 2.56, "stretching_constant_eV_per_Å2": 3.8}], "principal_stiffnesses_against_moving_that_atom_alone_eV_per_Å2": {"Ni": [8.3, 15.2, 15.2]}}}, "agreement": "At 300 K, 1e20 of these defects per cm³ lower the mean conductivity by 51% in r²SCAN, 49% in HSE06 and 54% in PBEsol. So the methods roughly agree on the added resistivity, whose largest value is 1.27 times the smallest. The lowest resonance is at 3.4 THz in r²SCAN, 3.7 THz in HSE06 and 2.8 THz in PBEsol.", "structure": {"host": {"cell_in_Å": {"r²SCAN": {"a": 3.189, "c": 5.193}, "HSE06": {"a": 3.184, "c": 5.18}, "PBEsol": {"a": 3.181, "c": 5.182}}, "sites_in_r²SCAN": [["Ga", "2b", 0.3333, 0.6667, 0.0], ["N", "2b", 0.3333, 0.6667, 0.3768]], "starting_structure": "a calculated one from the Materials Project"}, "the_guest's_place_in_r²SCAN_as_fractions_of_the_cell": [0.999, 0.0, 0.175], "nearby_atoms_in_r²SCAN_in_Å_from_the_guest_with_x_along_a_and_y_in_the_plane_of_a_and_b": [["Ni", 0.0, 0.0, 0.0], ["N", -1.56, -0.9, 1.02], ["N", 1.56, -0.9, 1.02], ["N", 0.0, 1.81, 1.02], ["Ga", -1.77, -1.02, -1.03], ["Ga", 1.77, -1.02, -1.03], ["Ga", 0.0, 2.04, -1.03], ["N", 0.0, -1.81, -1.51], ["N", -1.57, 0.91, -1.51], ["N", 1.57, 0.91, -1.51], ["Ga", 0.0, -1.93, 1.77], ["Ga", -1.67, 0.96, 1.77], ["Ga", 1.67, 0.96, 1.77]]}, "notes": {"on all the methods": ["These values are for this defect alone, spread at random, with no clusters or precipitates. The higher concentrations may be far more than the crystal can dissolve.", "A charged defect comes with free carriers or with other defects that balance its charge, and their own scattering is left out, as is any heat that carriers conduct. For a shallow dopant, the free carriers can scatter more than the dopant does.", "The charge's pull on the ions is included only within the supercell. In 16 tests in r²SCAN, carrying it on to 11 Å by Coulomb's law typically raised the added resistivity by about 10% (from −4 to +21%), so it's probably a little low here, unless other charges screen that pull. The rates at the lowest frequencies typically rose by half, and at most nearly threefold, while some others fell. In 56 more tests it moved the lowest resonance by over 10% in about a tenth, and at most by a factor of two.", "Scattering by the defect's spin, or by its hopping between equivalent distortions, is left out.", "Spin–orbit coupling is left out.", "In r²SCAN, the added resistivity at 1e20 per cm³ changes by 1.7% without the finest mesh of wavevectors, by relaxation times.", "The pure crystal's own force constants and scattering rates were calculated once beforehand, in 599 core-hours, which the runs below leave out.", "VASP prints its BRMIX warning once in a charged cell's first, rough run, since that starts from neutral atoms' density. That one is harmless."]}, "run_times": ["r²SCAN relaxation in VASP, 5 runs (73 to 193 atoms): 671 to 8,766 s each on 32 vCPUs (AMD EPYC, Intel Xeon).", "r²SCAN relaxation in VASP (73 atoms): 1,295 s on 16 vCPUs (AMD EPYC).", "r²SCAN force constants in VASP, 5 runs (73 atoms): 1,223 to 2,101 s each on 16 vCPUs (AMD EPYC, Intel Xeon).", "the change in the force constants, and the supercell's stability, 4 runs: 1 to 2 s each on 4 vCPUs (AMD EPYC, Intel Xeon).", "r²SCAN force constants in VASP, 5 runs (193 atoms): 6,017 to 8,229 s each on 32 vCPUs (AMD EPYC).", "the T-matrix, and the Boltzmann equation in phono3py, 3 runs: 198 to 244 s each on 16 vCPUs (AMD EPYC, Intel Xeon).", "the scattering's phase shifts, for any resonances, 3 runs: 69 to 75 s each on 16 vCPUs (AMD EPYC, Intel Xeon).", "HSE06 relaxation in VASP (73 atoms): 1,771 s on 32 vCPUs (AMD EPYC).", "HSE06 single point, with the orbitals' phases, in VASP (73 atoms): 696 s on 32 vCPUs (AMD EPYC).", "HSE06 force constants in VASP, 5 runs (73 atoms): 3,326 to 4,086 s each on 32 vCPUs (AMD EPYC).", "PBEsol relaxation in VASP (73 atoms): 540 s on 16 vCPUs (AMD EPYC).", "PBEsol force constants in VASP, 2 runs (73 atoms): 909 to 2,354 s each on 16 vCPUs (AMD EPYC)."]}